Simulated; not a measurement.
{"formula": "SbO2", "space_group": "Pna2_1", "property": "band gap", "method": {"name": "HSE06, without phonons or spin–orbit coupling, but for the values that name the coupling", "program": "dft", "known_error": "In our tests on 31 oxides and halides of Zn, Cd, Ga, In, Ge, Sn or Sb, HSE06's gap was nearly always narrower than the measured one, by 0.55 eV on average."}, "notes": ["HSE06's band edges were sought on its k-mesh, at points where the ground state's bands lie at or near their edges, and where its own levels pointed to a narrower gap. So a place that symmetry doesn't fix is usually taken from those bands, and is only rough.", "The change that spin–orbit coupling makes to the gap is from HSE06 made self-consistent with it.", "Coordinates of k are in the reciprocal axes of the conventional cell."], "values": {"band_gap_eV": 3.29, "gap_type": "indirect, but nearly direct", "valence_top_at": "Γ", "conduction_bottom_at": "near k = (0, 0, 0.34)", "least_direct_gap_eV": 3.32, "least_direct_gap_at": "near k = (0, 0, 0.22)", "band_gap_with_spin_orbit_eV": 3.28, "least_direct_gap_with_spin_orbit_eV": 3.31}, "measured": ["Measured: band gap 3.26 eV (powder, UV-vis absorption at room temperature)."], "structure": {"cell": {"a": 5.458, "b": 4.839, "c": 11.852}, "sites": [["Sb", "4a", 0.0228, 0.0378, 0], ["Sb", "4a", 0.1303, 0.5011, 0.2485], ["O", "4a", 0.0772, 0.8011, 0.8051], ["O", "4a", 0.1502, 0.6658, 0.4064], ["O", "4a", 0.1537, 0.2976, 0.6925], ["O", "4a", 0.1811, 0.34, 0.0942]], "relaxed_in": "r²SCAN", "starting_structure": "a measured one from the Crystallography Open Database"}, "ground_state": {"method": "r²SCAN", "program": "dft", "energy_above_hull_meV_per_atom": 0, "band_gap_eV": 2.62, "band_gap_with_spin_orbit_eV": 2.62, "magnetic_order": "none"}, "notes_on_the_results": {"notes": ["At their nearest, the two edges' k-points lie 0.18 Å⁻¹ apart."]}, "run_times": {"this_property": ["HSE06 single point with band energies, 2 runs (24 atoms): 41 s (18 k-points, bands at 2 k-points) and 64 s (36 k-points, bands at 6 k-points) on 16 vCPUs (AMD EPYC).", "HSE06+SOC single point with band energies (24 atoms, 18 k-points, bands at 2 k-points): 3.8 min on 32 vCPUs (AMD EPYC).", "Together these used 2.5 vCPU-hours."]}}